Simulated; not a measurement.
{"formula": "C6H12PN3S", "space_group": "R3m", "property": "relaxed structure and formation energy", "method": {"name": "r²SCAN+rVV10", "program": "dft", "known_error": "On molecular and organic crystals with hydrogen in our tests, none with a Hubbard U, it put 14 formation energies 0.1 eV per atom below their measured enthalpies, and made volumes 5% too small, on average. Its competing phases and elements may have used any of our builds. Put on one zero, their energies agreed within 0.13 meV per atom in nine of ten, but about one magnetic run in fifty ended in another state."}, "notes": ["A learned potential took the relaxation's first steps, and DFT finished it. No distortion of lower symmetry was looked for, except any that an order of spins or orbitals brings, so the crystal may be unstable against one.", "The hull is built from a list of measured and predicted phases of these elements, in the same method. Most of those were relaxed by a learned potential and then loosely by DFT, which in a few left the potential's cell as it was.", "The formation energy leaves out zero-point energy, which matters with so much hydrogen.", "The cohesive energy is relative to free atoms, and not to free molecules.", "An organic compound can lie far above the hull and still keep, since its bonds change only over high barriers.", "A label such as C1 counts that element's sites, in the structure's order.", "Our list of phases has no other structure of this formula, so none was compared.", "In a crystal of molecules, the gap in r²SCAN+rVV10 was typically 35 to 45% narrower than by G₀W₀ in our tests."], "structure": {"cell": {"a": 9.197, "c": 8.194}, "sites": [["C", "9b", 0.0865, 0.9135, 0], ["C", "9b", 0.2315, 0.7685, 0.4353], ["H", "9b", 0.0876, 0.9124, 0.1336], ["H", "9b", 0.1511, 0.8489, 0.9549], ["H", "18c", 0.0997, 0.3925, 0.3987], ["P", "3a", 0, 0, 0.6642], ["N", "9b", 0.2441, 0.7559, 0.6131], ["S", "3a", 0, 0, 0.4254]], "relaxed_in": "r²SCAN+rVV10", "before_relaxation": {"source": "a measured one from the Crystallography Open Database", "space_group": "R3m", "cell": {"a": 9.327, "c": 8.261}, "sites": [["C", "9b", 0.0857, 0.9143, 0], ["C", "9b", 0.2326, 0.7674, 0.4358], ["H", "9b", 0.089, 0.911, 0.1145], ["H", "9b", 0.1422, 0.8578, 0.9586], ["H", "18c", 0.1131, 0.403, 0.3969], ["P", "3a", 0, 0, 0.6666], ["N", "9b", 0.2446, 0.7554, 0.6134], ["S", "3a", 0, 0, 0.4296]]}}, "values": {"formation_energy_eV_per_atom": -0.093, "energy_above_hull_meV_per_atom": 201, "cohesive_energy_eV_per_atom": 4.24, "band_gap_eV": 4.54, "gap_is_direct": false, "least_direct_gap_eV": 4.77, "density_g_per_cm3": 1.57, "volume_Å3_per_atom": 8.7, "magnetic_order": "none", "dimensions_of_bonding": 0, "is_polar": true, "nearest_neighbours_Å": {"C–H": 1.09, "C–N": 1.47, "C–P": 1.83, "P–S": 1.96}, "neighbours": {"C1": "2 H at 1.09 Å (109° apart) and 2 N at 1.47 Å (N–C–N 114°)", "C2": "2 H at 1.09 Å (109° apart), 1 N at 1.47 Å and 1 P at 1.83 Å (N–C–P 110°)", "H1, H2 and H3": "1 C at 1.09 Å", "P": "3 C at 1.83 Å and 1 S at 1.96 Å", "N": "3 C at 1.47 Å", "S": "1 P at 1.96 Å"}, "lowest_mixture_of_other_formulas": [{"formula": "PN3H6S", "space_group": "Pbca", "share_of_atoms": 0.478, "formation_energy_eV_per_atom": -0.44, "structure_is_from": "the Materials Project"}, {"formula": "CH4", "space_group": "I-43m", "share_of_atoms": 0.326, "formation_energy_eV_per_atom": -0.258, "structure_is_from": "the Materials Project"}, {"formula": "C", "share_of_atoms": 0.196}], "energy_above_that_mixture_meV_per_atom": 201}, "measured": ["Measured at an unlisted temperature: a = 9.327 Å and c = 8.261 Å (Marsh et al., Acta Crystallographica B, 2001; COD 2103182). The relaxed volume is 3.6% smaller. In the measured cell, the relaxed fractional coordinates put every atom but H within 0.03 Å of its measured place, and every H within 0.17 Å. A measured place of H is often rough, above all where it was found with X-rays, which hardly see H and put it too near the atom that it is bonded to.", "Measured: volume 9.02 Å³/atom (diffraction)."], "notes_on_the_results": {"notes": ["The strongest bonds, judged by their lengths, form separate C₆H₁₂PN₃S groups, and the shortest contact between those is H–H at 2.50 Å. Between atoms other than H it is C–N at 3.61 Å.", "The formation energy is relative to graphite, H₂ molecules, black P (measured enthalpies usually start from red P or else from white P, which lies higher), N₂ molecules and orthorhombic S₈.", "The relaxed crystal is itself among the listed phases, and the Materials Project or the COD lists a sample in its space group.", "No moments survive from a start with parallel spins.", "The band gap is indirect, from the zone-boundary point k = (0, 1, 0.5) to the zone-boundary point k = (0.5, 0.5, 0). The least direct gap lies at the zone-boundary point k = (0.5, 0.5, 0). Here k is in the reciprocal axes of the conventional cell."]}, "run_times": {"relaxation_and_ground_state": ["The learned potential PET-MAD, first guess at the structure, which DFT may not use (23 atoms): 16 s on 4 vCPUs (Intel Xeon).", "r²SCAN+rVV10 single point (23 atoms, 54 k-points, spin-polarised): 6 s on 4 vCPUs (AMD EPYC 9R45).", "r²SCAN+rVV10 relaxation, 2 runs (23 atoms): 7 s (54 k-points, 9 steps) and 8 s (176 k-points, 2 steps) on 16 vCPUs (AMD EPYC).", "r²SCAN+rVV10 single point with band energies (23 atoms, 54 k-points, bands at 57 k-points): 20 s on 4 vCPUs (Intel Xeon Platinum 8375C).", "r²SCAN+rVV10 single point with band energies (23 atoms, 54 k-points, bands at 38 k-points): 3 s on one H100 GPU.", "Together these used 6.8 vCPU-minutes and 3 s of an H100."]}}